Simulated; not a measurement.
{"series": "Core levels after adsorption of MeOH on wurtzite ZnO(10-10)", "what_changes": "how the surface is ended", "about": "These values are gathered from the members' own records, and the series may have further members that aren't given here. A pair of members is compared in the methods that have both. The methods disagree on it if two put it in opposite orders, each by more than any stated margin, and it's otherwise too close to tell if one is within that margin. Signs are counted likewise. A percentage is null where the mean size is within the margin. Agreement between methods doesn't show that they're right.", "quantities": [{"quantity": "O 1s binding energy from the clean face's vacuum level, in eV", "methods_and_checks": ["Plane-wave PAW DFT in VASP 6.6.1, as the difference of total energies with and without a core hole, corrected on a surface for the hole's periodic images. Each functional takes the same structure, which r²SCAN+rVV10 in our DFT code relaxed, mostly from a learned potential's proposal. Each element's binding energies are tied to one measured line, so the functionals' agreement on their size shows little, and it's their changes between members that test them. The runs have a frozen core, and on our test molecules r²SCAN's 2p shifts of Al, Si, P and S were on average 6 to 7% larger than all-electron PySCF's, by up to 0.6 eV, and some metals' were off by as large a share or more. A small shift whose initial- and final-state parts nearly cancel can be off by a larger one. A member with unlike atoms of an element gives the sort that its note names. Unless the quantity names an element, that atom can be of another element from one member to the next, as the one that binds comes first. Outside metals each face has its own zero, its vacuum level, so a change of binding energy between faces includes that of their potentials, and spectra wouldn't show it as it stands. Members can differ in their site and coverage, and their own records have the known errors."], "members": [{"member": "bare wurtzite ZnO(10-10)", "note": "1s of O in MeOH, bonded to H and C, and to Zn of the surface", "r²SCAN": 538.07, "HSE06": 538.08, "PBEsol": 538.08}, {"member": "fluorinated wurtzite ZnO(10-10), with 11.9 F per nm²", "note": "1s of O in MeOH, bonded to H and C, and to Zn of the surface; its sort is unchecked against measurements", "r²SCAN": 539.01, "HSE06": 539.08, "PBEsol": 538.96}], "agreement": {"margin": 0.1, "all methods": {"on_each_member's_sign": {"agree": 2, "disagree": 0}, "on_each_pair's_order": {"agree": 1, "disagree": 0}}, "HSE06 against r²SCAN": {"on_each_member's_sign": {"agree": 2, "disagree": 0}, "on_each_pair's_order": {"agree": 1, "disagree": 0}, "mean_difference": 0.04, "mean_absolute_difference_as_percent_of_the_mean_size": 0.0, "mean_absolute_difference_in_changes_between_members_as_percent_of_their_mean_size": 6.4}, "PBEsol against r²SCAN": {"on_each_member's_sign": {"agree": 2, "disagree": 0}, "on_each_pair's_order": {"agree": 1, "disagree": 0}, "mean_difference": -0.02, "mean_absolute_difference_as_percent_of_the_mean_size": 0.0, "mean_absolute_difference_in_changes_between_members_as_percent_of_their_mean_size": 6.4}}}, {"quantity": "shift from free MeOH's O bonded to H and C, in eV", "methods_and_checks": ["Plane-wave PAW DFT in VASP 6.6.1, as the difference of total energies with and without a core hole, corrected on a surface for the hole's periodic images. Each functional takes the same structure, which r²SCAN+rVV10 in our DFT code relaxed, mostly from a learned potential's proposal. Each element's binding energies are tied to one measured line, so the functionals' agreement on their size shows little, and it's their changes between members that test them. The runs have a frozen core, and on our test molecules r²SCAN's 2p shifts of Al, Si, P and S were on average 6 to 7% larger than all-electron PySCF's, by up to 0.6 eV, and some metals' were off by as large a share or more. A small shift whose initial- and final-state parts nearly cancel can be off by a larger one. A member with unlike atoms of an element gives the sort that its note names. Unless the quantity names an element, that atom can be of another element from one member to the next, as the one that binds comes first. Outside metals each face has its own zero, its vacuum level, so a change of binding energy between faces includes that of their potentials, and spectra wouldn't show it as it stands. Members can differ in their site and coverage, and their own records have the known errors."], "members": [{"member": "bare wurtzite ZnO(10-10)", "note": "1s of O in MeOH, bonded to H and C, and to Zn of the surface; counted from free MeOH's O bonded to H and C", "r²SCAN": -1.03, "HSE06": -1.02, "PBEsol": -1.1}, {"member": "fluorinated wurtzite ZnO(10-10), with 11.9 F per nm²", "note": "1s of O in MeOH, bonded to H and C, and to Zn of the surface; counted from free MeOH's O bonded to H and C; its sort is unchecked against measurements", "r²SCAN": -0.09, "HSE06": -0.02, "PBEsol": -0.22}], "agreement": {"margin": 0.1, "all methods": {"on_each_member's_sign": {"agree": 1, "disagree": 0, "too_close_to_tell": 1}, "on_each_pair's_order": {"agree": 1, "disagree": 0}}, "HSE06 against r²SCAN": {"on_each_member's_sign": {"agree": 1, "disagree": 0, "too_close_to_tell": 1}, "on_each_pair's_order": {"agree": 1, "disagree": 0}, "mean_difference": 0.04, "mean_absolute_difference_as_percent_of_the_mean_size": 7.1, "mean_absolute_difference_in_changes_between_members_as_percent_of_their_mean_size": 6.4}, "PBEsol against r²SCAN": {"on_each_member's_sign": {"agree": 1, "disagree": 0, "too_close_to_tell": 1}, "on_each_pair's_order": {"agree": 1, "disagree": 0}, "mean_difference": -0.1, "mean_absolute_difference_as_percent_of_the_mean_size": 17.9, "mean_absolute_difference_in_changes_between_members_as_percent_of_their_mean_size": 6.4}}}, {"quantity": "C 1s binding energy from the clean face's vacuum level, in eV", "methods_and_checks": ["Plane-wave PAW DFT in VASP 6.6.1, as the difference of total energies with and without a core hole, corrected on a surface for the hole's periodic images. Each functional takes the same structure, which r²SCAN+rVV10 in our DFT code relaxed, mostly from a learned potential's proposal. Each element's binding energies are tied to one measured line, so the functionals' agreement on their size shows little, and it's their changes between members that test them. The runs have a frozen core, and on our test molecules r²SCAN's 2p shifts of Al, Si, P and S were on average 6 to 7% larger than all-electron PySCF's, by up to 0.6 eV, and some metals' were off by as large a share or more. A small shift whose initial- and final-state parts nearly cancel can be off by a larger one. A member with unlike atoms of an element gives the sort that its note names. Unless the quantity names an element, that atom can be of another element from one member to the next, as the one that binds comes first. Outside metals each face has its own zero, its vacuum level, so a change of binding energy between faces includes that of their potentials, and spectra wouldn't show it as it stands. Members can differ in their site and coverage, and their own records have the known errors."], "members": [{"member": "bare wurtzite ZnO(10-10)", "note": "1s of C in MeOH, bonded to 3 H and O", "r²SCAN": 291.81, "HSE06": 291.89, "PBEsol": 291.67}, {"member": "fluorinated wurtzite ZnO(10-10), with 11.9 F per nm²", "note": "1s of C in MeOH, bonded to 3 H and O; its sort is unchecked against measurements", "r²SCAN": 292.52, "HSE06": 292.64, "PBEsol": 292.34}], "agreement": {"margin": 0.1, "all methods": {"on_each_member's_sign": {"agree": 2, "disagree": 0}, "on_each_pair's_order": {"agree": 1, "disagree": 0}}, "HSE06 against r²SCAN": {"on_each_member's_sign": {"agree": 2, "disagree": 0}, "on_each_pair's_order": {"agree": 1, "disagree": 0}, "mean_difference": 0.1, "mean_absolute_difference_as_percent_of_the_mean_size": 0.0, "mean_absolute_difference_in_changes_between_members_as_percent_of_their_mean_size": 5.6}, "PBEsol against r²SCAN": {"on_each_member's_sign": {"agree": 2, "disagree": 0}, "on_each_pair's_order": {"agree": 1, "disagree": 0}, "mean_difference": -0.16, "mean_absolute_difference_as_percent_of_the_mean_size": 0.1, "mean_absolute_difference_in_changes_between_members_as_percent_of_their_mean_size": 5.6}}}, {"quantity": "shift from free MeOH's C bonded to 3 H and O, in eV", "methods_and_checks": ["Plane-wave PAW DFT in VASP 6.6.1, as the difference of total energies with and without a core hole, corrected on a surface for the hole's periodic images. Each functional takes the same structure, which r²SCAN+rVV10 in our DFT code relaxed, mostly from a learned potential's proposal. Each element's binding energies are tied to one measured line, so the functionals' agreement on their size shows little, and it's their changes between members that test them. The runs have a frozen core, and on our test molecules r²SCAN's 2p shifts of Al, Si, P and S were on average 6 to 7% larger than all-electron PySCF's, by up to 0.6 eV, and some metals' were off by as large a share or more. A small shift whose initial- and final-state parts nearly cancel can be off by a larger one. A member with unlike atoms of an element gives the sort that its note names. Unless the quantity names an element, that atom can be of another element from one member to the next, as the one that binds comes first. Outside metals each face has its own zero, its vacuum level, so a change of binding energy between faces includes that of their potentials, and spectra wouldn't show it as it stands. Members can differ in their site and coverage, and their own records have the known errors."], "members": [{"member": "bare wurtzite ZnO(10-10)", "note": "1s of C in MeOH, bonded to 3 H and O; counted from free MeOH's C bonded to 3 H and O", "r²SCAN": -0.69, "HSE06": -0.63, "PBEsol": -0.81}, {"member": "fluorinated wurtzite ZnO(10-10), with 11.9 F per nm²", "note": "1s of C in MeOH, bonded to 3 H and O; counted from free MeOH's C bonded to 3 H and O; its sort is unchecked against measurements", "r²SCAN": 0.02, "HSE06": 0.12, "PBEsol": -0.14}], "agreement": {"margin": 0.1, "all methods": {"on_each_member's_sign": {"agree": 1, "disagree": 1}, "on_each_pair's_order": {"agree": 1, "disagree": 0}}, "HSE06 against r²SCAN": {"on_each_member's_sign": {"agree": 1, "disagree": 0, "too_close_to_tell": 1}, "on_each_pair's_order": {"agree": 1, "disagree": 0}, "mean_difference": 0.08, "mean_absolute_difference_as_percent_of_the_mean_size": 22.5, "mean_absolute_difference_in_changes_between_members_as_percent_of_their_mean_size": 5.6}, "PBEsol against r²SCAN": {"on_each_member's_sign": {"agree": 1, "disagree": 0, "too_close_to_tell": 1}, "on_each_pair's_order": {"agree": 1, "disagree": 0}, "mean_difference": -0.14, "mean_absolute_difference_as_percent_of_the_mean_size": 39.4, "mean_absolute_difference_in_changes_between_members_as_percent_of_their_mean_size": 5.6}}}, {"quantity": "shift from the substrate's own line, of a surface atom that the species has changed, in eV", "methods_and_checks": ["Plane-wave PAW DFT in VASP 6.6.1, as the difference of total energies with and without a core hole, corrected on a surface for the hole's periodic images. Each functional takes the same structure, which r²SCAN+rVV10 in our DFT code relaxed, mostly from a learned potential's proposal. Each element's binding energies are tied to one measured line, so the functionals' agreement on their size shows little, and it's their changes between members that test them. The runs have a frozen core, and on our test molecules r²SCAN's 2p shifts of Al, Si, P and S were on average 6 to 7% larger than all-electron PySCF's, by up to 0.6 eV, and some metals' were off by as large a share or more. A small shift whose initial- and final-state parts nearly cancel can be off by a larger one. A member with unlike atoms of an element gives the sort that its note names. Unless the quantity names an element, that atom can be of another element from one member to the next, as the one that binds comes first. Outside metals each face has its own zero, its vacuum level, so a change of binding energy between faces includes that of their potentials, and spectra wouldn't show it as it stands. Members can differ in their site and coverage, and their own records have the known errors."], "members": [{"member": "bare wurtzite ZnO(10-10)", "note": "2p3/2 of surface Zn bonded to 3 O, and to O of the species", "r²SCAN": 0.19, "HSE06": 0.2, "PBEsol": 0.2}, {"member": "fluorinated wurtzite ZnO(10-10), with 11.9 F per nm²", "note": "2p3/2 of surface Zn bonded to O and 2 F, and to O of the species; its sort is unchecked against measurements", "r²SCAN": -0.01, "HSE06": -0.04, "PBEsol": -0.02}], "agreement": {"margin": 0.1, "all methods": {"on_each_member's_sign": {"agree": 1, "disagree": 0, "too_close_to_tell": 1}, "on_each_pair's_order": {"agree": 1, "disagree": 0}}, "HSE06 against r²SCAN": {"on_each_member's_sign": {"agree": 1, "disagree": 0, "too_close_to_tell": 1}, "on_each_pair's_order": {"agree": 1, "disagree": 0}, "mean_difference": -0.01, "mean_absolute_difference_as_percent_of_the_mean_size": null, "mean_absolute_difference_in_changes_between_members_as_percent_of_their_mean_size": 20.0}, "PBEsol against r²SCAN": {"on_each_member's_sign": {"agree": 1, "disagree": 0, "too_close_to_tell": 1}, "on_each_pair's_order": {"agree": 1, "disagree": 0}, "mean_difference": 0.0, "mean_absolute_difference_as_percent_of_the_mean_size": null, "mean_absolute_difference_in_changes_between_members_as_percent_of_their_mean_size": 10.0}}}]}